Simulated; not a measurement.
{"series": "Ions by the loss of C2H5 from the thiols RSH, in the gas", "what_changes": "the group R", "about": "These values are gathered from the members' own records, and the series may have further members that aren't given here. A pair of members is compared in the methods that have both. The methods disagree on it if two put it in opposite orders, each by more than any stated margin, and it's otherwise too close to tell if one is within that margin. Signs are counted likewise. A percentage is null where the mean size is within the margin. Agreement between methods doesn't show that they're right.", "quantities": [{"quantity": "the threshold at 0 K of dissociative attachment, with the electron on what is lost, in eV"}, {"quantity": "the threshold at 0 K of dissociative ionisation, in eV", "methods_and_checks": ["A threshold is the least energy that an electron has to bring for the parts at rest, with no barrier or resonance calculated, and a negative one means that the step gives out energy. Single points in PySCF, in a triple-zeta basis with diffuse functions (quadruple zeta for CCSD(T)), on ωB97X-D3(BJ) structures, with a shared spin–orbit shift and, unless the value is vertical, zero-point energy. A member may never have been made. Each ion has the lowest form that any start reached. Other isomers weren't searched for, and may lie lower. The check that follows covers only the members that are marked as within it. On 16 measured thresholds of dissociative ionisation (of halomethanes, three hydrides and three carbonyls), ωB97M-V is off by a mean of 0.25 eV (2.1%), which passes the limit of 3% that was set beforehand, as do its trends."], "members": [{"member": "e⁻ + nBuSH → CH2CH2SH⁺ (rearranged) + C2H5 + 2 e⁻", "note": "CH2CH2SH⁺ has 1 stretched or broken C–H bond (2.09 Å) and 1 new C–H contact at a bonding distance (1.10 Å). So this value isn't comparable with an intact ion's.", "ωB97M-V": 10.23, "PBE0-D3(BJ)": 10.2, "r²SCAN-D4": 9.96, "B2GP-PLYP-D3(BJ)": 10.15, "CCSD(T)": 10.32}, {"member": "e⁻ + nOctSH → CH2CH2CH2CH2CH2CH2SH⁺ (rearranged) + C2H5 + 2 e⁻", "note": "CH2CH2CH2CH2CH2CH2SH⁺ has 1 stretched or broken C–H bond (2.14 Å), 1 new C–H contact at a bonding distance (1.10 Å) and 1 new C–S contact at a bonding distance (1.84 Å). So this value isn't comparable with an intact ion's.", "ωB97M-V": 9.06, "PBE0-D3(BJ)": 8.9, "r²SCAN-D4": 8.79, "B2GP-PLYP-D3(BJ)": 8.98, "CCSD(T)": 9.14}], "agreement": {"margin": 0.05, "all methods": {"on_each_member's_sign": {"agree": 2, "disagree": 0}, "on_each_pair's_order": {"agree": 1, "disagree": 0}}, "PBE0-D3(BJ) against ωB97M-V": {"on_each_member's_sign": {"agree": 2, "disagree": 0}, "on_each_pair's_order": {"agree": 1, "disagree": 0}, "mean_difference": -0.095, "mean_absolute_difference_as_percent_of_the_mean_size": 1.0, "mean_absolute_difference_in_changes_between_members_as_percent_of_their_mean_size": 11.1}, "r²SCAN-D4 against ωB97M-V": {"on_each_member's_sign": {"agree": 2, "disagree": 0}, "on_each_pair's_order": {"agree": 1, "disagree": 0}, "mean_difference": -0.27, "mean_absolute_difference_as_percent_of_the_mean_size": 2.8, "mean_absolute_difference_in_changes_between_members_as_percent_of_their_mean_size": 0.0}, "B2GP-PLYP-D3(BJ) against ωB97M-V": {"on_each_member's_sign": {"agree": 2, "disagree": 0}, "on_each_pair's_order": {"agree": 1, "disagree": 0}, "mean_difference": -0.08, "mean_absolute_difference_as_percent_of_the_mean_size": 0.8, "mean_absolute_difference_in_changes_between_members_as_percent_of_their_mean_size": 0.0}, "CCSD(T) against ωB97M-V": {"on_each_member's_sign": {"agree": 2, "disagree": 0}, "on_each_pair's_order": {"agree": 1, "disagree": 0}, "mean_difference": 0.085, "mean_absolute_difference_as_percent_of_the_mean_size": 0.9, "mean_absolute_difference_in_changes_between_members_as_percent_of_their_mean_size": 0.9}}}, {"quantity": "the threshold at 0 K of dissociative attachment, with the electron on what remains, in eV"}]}